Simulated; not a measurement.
{"formula": "Cs2Cu3SnF12", "space_group": "R-3m", "property": "altermagnetism and spin splitting", "method": {"name": "r²SCAN+U (U = 3 eV on Cu)", "program": "dft", "known_error": "Its classing of a given order agreed with a second analysis for all 137 antiferromagnets in our tests, so it is as sure as the calculated order and structure."}, "notes": ["These values belong to the calculated collinear order, which may well not be the real one, and another order would have others.", "The values leave out spin–orbit coupling.", "The remaining notes are on the crystal's structure and ground state.", "A non-collinear magnetic order, of which none was calculated, may be lower.", "In our tests on five chlorides and bromides, the gap in r²SCAN with a U was up to 1.5 eV too narrow. We have tested no fluoride, whose gap may be several eV too narrow.", "r²SCAN+U can choose the wrong magnetic order, or give one to a crystal that really has none."], "caution": "The crystal's structure or ground state is in some doubt; see the notes after the results.", "structure": {"cell": {"a": 7.13, "c": 20.276}, "sites": [["Cs", "6c", 0, 0, 0.394], ["Cu", "9d", 0.5, 0, 0.5], ["Sn", "3a", 0, 0, 0], ["F", "18h", 0.1301, 0.8699, 0.1828], ["F", "18h", 0.133, 0.867, 0.9459]], "relaxed_in": "r²SCAN+U (U = 3 eV on Cu)", "starting_structure": "a calculated one from the Materials Project"}, "values": {"is_altermagnet": false, "largest_spin_moment_within_a_sphere_μB": 0.8}, "measured": ["Measured on Cs2Cu3SnF12 (monoclinic low-temperature phase, P21/c): ordered moment 0.52 μB (for Cu, 10 K, neutron powder diffraction)."], "ground_state": {"method": "r²SCAN+U", "program": "dft", "energy_above_hull_meV_per_atom": 0, "magnetic_order": "antiferromagnetic"}, "notes_on_the_results": {"notes": ["In the calculated order, spins are opposed in 2/3 of the Cu–Cu pairs at 3.56 Å. The real crystal's pattern can be another.", "It isn't an altermagnet, since a translation takes one spin's atoms to the other's, which makes the two spins' bands the same at every k-point. None of the orders that were searched is one.", "The remaining notes are on the crystal's structure and ground state.", "In its magnetic order, a distortion shifts atoms by up to 0.02 Å, which is averaged out in the structure that is given."]}}